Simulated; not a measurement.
{"material": "amorphous SiO₂/largely crystalline HfO₂ with an oxide layer of U, at 3.6×10¹⁴ cations/cm²", "family": "thinner and thicker dipole layers between amorphous silica and largely crystalline hafnia", "design": {"dopant": "U", "codopant": null, "share": 50, "cations": 4}, "added_cations_1e14_per_cm2": {"U": 3.63}, "method": "Learned potentials made this structure. NEP89 quenched the two films, and PET-MAD relaxed them, and then, with every mass set to 25 u, melted the middle of the stack at 5000 K, held it at 3200 K for 4.5 ps, cooled it to 1400 K in 9 ps and then to 100 K, and relaxed it. r²SCAN at 500 eV (PAW, Γ point, dipole correction) then relaxed it for up to 12 steps, towards 0.12 eV/Å. Atoms tagged 0 stayed where the potentials put them, and those tagged 2 moved as one body. The undoped stacks' and crystalline oxides' values were calculated beforehand in the DFT code, with the same PAW files. A threshold shift is the vacuum step of a blank, which is the same stack with a layer of HfO₂, less this stack's. The blank's layer has as many cations as this one. What HSE06 adds to the blank is taken from a blank with eight. No cell was tested for whether bonds still join the silica to the hafnia.", "check_against_measurements": "At this dose the method failed its check. With La, Al and Y, mean shifts from the blank were 0.165 V off, where predicting no shift gives 0.166, though the three came out in the measured order. From the stack with no layer, which wasn't the check's zero, they were 0.05 V off. The measured values were interpolated or scaled from other doses, and the other elements and quantities are unchecked at this one. No measured shift was compared for U.", "limits": "There is no silicon channel, gate metal or fixed charge, and the layer was put at the interface by hand. The potentials have no explicit long-range electrostatics. PET-MAD's energies favour large dipoles more than r²SCAN's do, so it probably exaggerates differences between layers. The slab's free faces can set its gap. The melt's height is fixed by an assumed volume for each oxide, which the added thickness mostly repeats.", "note": "This is one small glass. Its step scatters from glass to glass by 0.6 to 1.2 V, depending on the layer, so only the mean of many is a prediction. A state's shares are as the DFT code divides it among the atoms, and another division would give other shares.", "zero_of_the_shifts": "The blank only adds HfO₂ to HfO₂, which should shift nothing, yet its vacuum step lies 0.21 ± 0.05 V from that of the stack with no layer, for an unknown cause. So the zero of these shifts is unsure by about that much, and those from the blank were mostly more negative than the measured ones.", "threshold_shift_of_all_cells_V": {"mean": -0.295, "standard_error": 0.068, "cells": 122, "mean_from_the_stack_with_no_layer": -0.094}, "r2SCAN": {"vacuum_step_hafnia_less_silica_eV": -0.859, "slab_gap_eV": 0.843, "highest_filled_state_shares": {"O": 0.94, "Si": 0.01, "Hf": 0.05, "U": 0.01}, "lowest_empty_state_shares": {"O": 0.08, "Si": 0.0, "Hf": 0.0, "U": 0.91}, "threshold_shift_V": -0.522, "largest_force_left_eV_per_angstrom": 0.089, "dopants": {"U": {"effective_coordination_number": 4.06, "oxygen_bond_angstrom": 2.004, "share_of_its_oxygens_on_Si": 0.53, "share_of_its_oxygens_on_Hf": 0.35}}, "Si_O_Si_bridges": 38, "oxygens_on_one_Si": 20, "O_O_bonds": 0}, "structure_from_the_learned_potentials": {"cell_angstrom": [10.5, 10.5, 29.0], "elements": "O O Si O O O O O O O Si O O O Si Si O O Si Si O O Si Si O O Si O Si Si O Si Si Si Si Si O Si Si O Si O Si O O O O O Si O O O O O O Si O O O O O O O Si O O Si O O O O O Hf O O Hf O O O O O Hf Hf Hf O Hf O O O O Hf O O O Hf O O Hf Hf O O O O O O O Hf O O O Hf Hf Hf O O O O O O O O Hf O O O Hf Hf Hf O Hf O Hf O O Hf O O O O Hf Hf Hf O O O U U O U O O O O O O U O O O O", "tags": "0101110100101101000010010111110001110000000001010000111101111101111110002112122122111122222122111122112112122111211221212211211212222112112212211111111111111111", "positions_angstrom": [[8.918, 8.432, 8.575], [2.613, 10.494, 15.277], [9.775, 1.052, 7.342], [7.233, 4.509, 14.476], [6.981, 2.474, 16.3], [7.263, 2.074, 10.997], [4.837, 8.443, 8.173], [9.996, 7.526, 18.496], [6.283, 1.078, 8.789], [0.777, 1.049, 6.754], [3.93, 10.296, 16.213], [5.702, 6.305, 5.745], [9.827, 8.35, 11.026], [5.007, 6.667, 10.16], [7.134, 6.383, 6.617], [2.091, 0.557, 13.844], [3.78, 4.45, 5.49], [2.109, 9.531, 5.63], [1.842, 8.138, 6.471], [5.511, 2.351, 8.144], [7.542, 7.566, 11.042], [2.535, 3.349, 7.444], [4.111, 5.93, 6.141], [9.627, 4.341, 10.468], [6.579, 3.515, 7.921], [1.249, 4.704, 14.566], [0.348, 1.528, 10.178], [2.696, 6.869, 14.644], [2.296, 3.723, 13.852], [8.488, 8.564, 10.133], [4.159, 5.885, 7.765], [8.142, 3.76, 7.643], [2.794, 3.078, 9.013], [9.814, 0.404, 12.861], [1.104, 6.346, 14.75], [1.961, 5.146, 11.113], [8.94, 2.442, 7.042], [2.239, 0.499, 6.328], [9.228, 8.556, 6.985], [8.087, 7.658, 6.215], [5.133, 6.892, 8.608], [8.111, 5.044, 6.618], [3.501, 2.99, 6.179], [4.367, 2.756, 9.212], [4.866, 2.257, 6.669], [0.118, 0.53, 11.419], [2.849, 6.98, 5.822], [8.592, 4.598, 11.725], [3.508, 9.333, 8.503], [3.264, 0.193, 7.609], [6.653, 6.576, 8.16], [2.259, 8.384, 8.04], [0.349, 5.412, 10.723], [2.887, 6.373, 11.63], [2.216, 4.032, 12.269], [4.063, 9.975, 11.52], [0.204, 7.961, 6.528], [2.504, 4.473, 9.75], [10.347, 10.212, 17.831], [5.565, 4.874, 12.237], [4.606, 8.566, 12.23], [3.037, 0.086, 12.599], [8.663, 4.085, 9.154], [6.687, 0.71, 10.325], [3.392, 9.65, 10.084], [10.31, 2.928, 10.734], [7.0, 6.108, 14.939], [1.861, 1.868, 9.631], [2.592, 8.123, 17.565], [9.102, 10.183, 6.733], [2.8, 1.732, 5.397], [9.939, 0.973, 8.962], [10.28, 8.017, 23.176], [7.093, 2.174, 18.895], [9.809, 2.08, 18.991], [6.779, 2.769, 23.179], [1.522, 10.465, 19.894], [1.532, 4.062, 23.551], [3.279, 1.294, 21.789], [7.513, 7.421, 18.928], [10.278, 9.268, 21.593], [3.279, 2.767, 23.177], [5.217, 1.337, 18.412], [10.447, 9.133, 19.563], [4.596, 8.867, 15.973], [8.529, 6.126, 17.849], [8.53, 1.623, 23.603], [3.279, 6.544, 21.791], [6.78, 6.544, 21.791], [8.528, 9.312, 23.551], [8.53, 5.431, 22.078], [4.895, 1.088, 16.088], [10.28, 6.546, 21.787], [1.528, 1.621, 23.601], [8.951, 7.743, 12.704], [5.016, 5.253, 19.964], [1.78, 2.828, 19.027], [10.492, 3.838, 19.527], [3.28, 8.018, 23.178], [5.029, 1.621, 23.602], [8.569, 10.203, 19.822], [4.555, 3.269, 17.494], [10.279, 1.295, 21.79], [8.119, 6.629, 15.94], [5.38, 0.344, 11.23], [5.03, 6.871, 23.603], [1.303, 6.566, 18.204], [6.778, 9.267, 21.594], [10.278, 4.019, 21.596], [4.95, 0.015, 19.953], [6.548, 8.968, 19.454], [8.43, 0.956, 18.04], [6.781, 8.016, 23.178], [1.951, 2.557, 16.492], [8.526, 4.892, 19.915], [5.025, 4.062, 23.551], [8.526, 4.064, 23.553], [5.451, 6.062, 15.468], [6.78, 1.294, 21.791], [9.008, 1.803, 13.157], [8.532, 6.871, 23.603], [5.029, 0.181, 22.078], [1.606, 7.892, 19.83], [3.119, 5.556, 17.689], [3.279, 4.018, 21.593], [3.394, 4.144, 19.258], [6.606, 4.07, 19.475], [1.528, 0.182, 22.076], [4.807, 2.718, 19.799], [5.029, 5.432, 22.079], [5.028, 9.312, 23.551], [8.528, 0.183, 22.078], [6.779, 4.016, 21.595], [6.99, 4.83, 17.711], [3.184, 9.11, 19.356], [1.527, 9.312, 23.549], [3.418, 0.125, 17.787], [10.296, 4.976, 17.951], [3.279, 9.266, 21.594], [10.279, 2.768, 23.179], [3.778, 7.036, 16.299], [1.528, 5.432, 22.079], [1.528, 6.871, 23.603], [7.759, 10.035, 10.259], [0.018, 6.92, 13.67], [5.01, 6.641, 12.203], [7.468, 3.211, 12.725], [9.727, 1.625, 16.519], [0.995, 1.351, 17.407], [8.814, 9.656, 13.122], [2.028, 2.148, 13.874], [3.815, 3.861, 14.582], [4.829, 8.055, 19.176], [1.594, 5.214, 19.926], [0.568, 0.061, 13.843], [5.45, 3.244, 15.647], [6.078, 2.304, 13.641], [6.684, 10.324, 17.92], [0.718, 6.692, 16.251], [7.064, 6.96, 13.529]]}, "structure_after_r2SCAN": {"cell_angstrom": [10.5, 10.5, 29.0], "elements": "O O Si O O O O O O O Si O O O Si Si O O Si Si O O Si Si O O Si O Si Si O Si Si Si Si Si O Si Si O Si O Si O O O O O Si O O O O O O Si O O O O O O O Si O O Si O O O O O Hf O O Hf O O O O O Hf Hf Hf O Hf O O O O Hf O O O Hf O O Hf Hf O O O O O O O Hf O O O Hf Hf Hf O O O O O O O O Hf O O O Hf Hf Hf O Hf O Hf O O Hf O O O O Hf Hf Hf O O O U U O U O O O O O O U O O O O", "tags": "0101110100101101000010010111110001110000000001010000111101111101111110002112122122111122222122111122112112122111211221212211211212222112112212211111111111111111", "positions_angstrom": [[8.918, 8.432, 8.575], [2.599, 10.375, 15.07], [9.775, 1.052, 7.342], [7.087, 4.512, 14.462], [6.935, 2.331, 16.257], [7.189, 2.087, 11.018], [4.837, 8.443, 8.173], [9.652, 7.529, 18.252], [6.283, 1.078, 8.789], [0.777, 1.049, 6.754], [3.809, 10.278, 16.116], [5.702, 6.305, 5.745], [9.822, 8.378, 11.038], [4.984, 6.689, 10.183], [7.134, 6.383, 6.617], [1.999, 0.53, 13.741], [3.78, 4.45, 5.49], [2.109, 9.531, 5.63], [1.842, 8.138, 6.471], [5.511, 2.351, 8.144], [7.546, 7.564, 10.966], [2.535, 3.349, 7.444], [4.111, 5.93, 6.141], [9.59, 4.319, 10.475], [6.579, 3.515, 7.921], [1.168, 4.636, 14.457], [0.336, 1.529, 10.182], [2.605, 6.827, 14.478], [2.259, 3.665, 13.793], [8.499, 8.591, 10.12], [4.159, 5.885, 7.765], [8.142, 3.76, 7.643], [2.794, 3.078, 9.013], [9.739, 0.359, 12.827], [1.02, 6.278, 14.586], [1.899, 5.123, 11.068], [8.94, 2.442, 7.042], [2.239, 0.499, 6.328], [9.228, 8.556, 6.985], [8.087, 7.658, 6.215], [5.133, 6.892, 8.608], [8.111, 5.044, 6.618], [3.501, 2.99, 6.179], [4.367, 2.756, 9.212], [4.866, 2.257, 6.669], [0.062, 0.521, 11.405], [2.849, 6.98, 5.822], [8.532, 4.575, 11.735], [3.508, 9.333, 8.503], [3.264, 0.193, 7.609], [6.653, 6.576, 8.16], [2.259, 8.384, 8.04], [0.296, 5.399, 10.71], [2.792, 6.394, 11.566], [2.246, 4.032, 12.212], [4.019, 9.964, 11.498], [0.204, 7.961, 6.528], [2.468, 4.487, 9.706], [9.776, 10.194, 17.674], [5.407, 4.873, 12.213], [4.51, 8.565, 12.256], [2.942, 0.134, 12.467], [8.663, 4.085, 9.154], [6.663, 0.697, 10.324], [3.364, 9.626, 10.071], [10.28, 2.918, 10.757], [6.794, 6.138, 14.85], [1.852, 1.882, 9.648], [2.289, 8.135, 17.417], [9.102, 10.183, 6.733], [2.8, 1.732, 5.397], [9.939, 0.973, 8.962], [9.873, 8.036, 23.029], [6.723, 2.177, 18.821], [9.441, 2.076, 18.9], [6.373, 2.789, 23.031], [1.088, 10.515, 19.584], [1.126, 4.082, 23.403], [2.873, 1.313, 21.642], [7.193, 7.419, 18.881], [9.871, 9.288, 21.445], [2.873, 2.787, 23.029], [4.888, 1.311, 18.356], [9.985, 9.134, 19.378], [4.47, 8.827, 15.976], [8.176, 6.122, 17.784], [8.123, 1.643, 23.456], [2.873, 6.564, 21.644], [6.374, 6.563, 21.643], [8.121, 9.332, 23.403], [8.123, 5.451, 21.931], [4.726, 1.128, 16.022], [9.874, 6.566, 21.64], [1.122, 1.641, 23.454], [8.859, 7.728, 12.646], [4.64, 5.268, 19.807], [1.398, 2.86, 18.906], [10.082, 3.873, 19.389], [2.873, 8.037, 23.031], [4.623, 1.641, 23.455], [8.153, 10.211, 19.726], [4.323, 3.295, 17.388], [9.872, 1.315, 21.643], [7.87, 6.687, 15.874], [5.365, 0.293, 11.217], [4.624, 6.891, 23.455], [0.972, 6.586, 18.052], [6.372, 9.287, 21.447], [9.872, 4.038, 21.449], [4.575, -0.01, 19.837], [6.22, 8.996, 19.337], [8.099, 1.037, 17.8], [6.374, 8.036, 23.03], [1.762, 2.273, 16.403], [8.127, 4.892, 19.722], [4.619, 4.082, 23.404], [8.12, 4.083, 23.405], [5.231, 6.084, 15.304], [6.373, 1.314, 21.644], [8.932, 1.774, 13.124], [8.125, 6.891, 23.456], [4.623, 0.201, 21.93], [1.213, 7.938, 19.657], [2.824, 5.563, 17.598], [2.873, 4.037, 21.446], [3.014, 4.182, 19.17], [6.204, 4.057, 19.333], [1.122, 0.202, 21.928], [4.406, 2.726, 19.689], [4.623, 5.452, 21.931], [4.622, 9.331, 23.404], [8.121, 0.202, 21.93], [6.373, 4.036, 21.448], [6.62, 4.748, 17.478], [2.851, 9.087, 19.215], [1.121, 9.332, 23.402], [3.184, 0.087, 17.646], [9.935, 5.0, 17.798], [2.873, 9.286, 21.446], [9.873, 2.787, 23.031], [3.534, 7.049, 16.241], [1.122, 5.452, 21.931], [1.122, 6.891, 23.456], [7.779, 10.067, 10.262], [-0.077, 6.817, 13.514], [4.816, 6.618, 12.222], [7.431, 3.193, 12.744], [9.588, 1.764, 16.453], [0.722, 1.29, 17.503], [8.704, 9.643, 13.09], [1.897, 2.116, 13.766], [3.754, 3.778, 14.525], [4.495, 8.055, 19.012], [1.196, 5.234, 19.776], [0.482, 0.005, 13.804], [5.399, 3.272, 15.707], [6.068, 2.284, 13.627], [6.352, 10.348, 17.806], [0.619, 6.644, 16.071], [6.91, 6.935, 13.42]]}, "run_times": ["melt and quench of 2 cells with the learned potential PET-MAD, 64 runs (160 atoms): 1,976 to 4,891 s each on 4 vCPUs (AMD EPYC, Intel Xeon).", "r²SCAN relaxation, 128 runs (160 atoms): 357 to 4,882 s each on 16 vCPUs (AMD EPYC, Intel Xeon).", "HSE06 single point, 4 runs (160 atoms): 571 to 777 s each on 16 vCPUs (AMD EPYC)."]}